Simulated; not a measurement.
{"step": "Ge• + H₂ → Ge–H + H", "site": "a dangling bond on Ge, backed by three Ge", "place": "0.9 Å into the Ge from interface 1, Ge(001) under GeO₂", "stack": "GeO₂ on Ge(001)", "series": ["a molecule that passivates one dangling bond and frees an H atom (at H98, a dangling bond on Ge, backed by three Ge) in a stack of GeO₂ on Ge(001), by the molecule", "the step X• + H₂ → X–H + H (X is the site's own atom), at the dangling bonds in a stack of GeO₂ on Ge(001)"], "model": "The clean cell has 193 atoms and is 11.4 × 11.4 Å in the plane. It repeats 18 Å of Ge and 11 Å of amorphous GeO₂, with no vacuum. In the plane the Ge has r²SCAN's lattice constant (a = 5.677 Å). The film is one small, fully bonded network of about 3.6 g/cm³, which stands in for the glass. The channel's atoms with one, two and three bonds to O number 4, 4 and 0 at interface 1, and 1, 4 and 3 at interface 2. The cell is one of 48 networks that were annealed by switching bonds under a model of springs, with six H atoms on chosen sorts of site. The learned potential PET-MAD relaxed the lowest, and r²SCAN chose among eight for a low energy, a clean gap, a small field in the channel and a usual density. The cell was aged until 47 anneals and pushes with PET-MAD proposed nothing that r²SCAN put 0.01 eV lower. r²SCAN then relaxed its atoms and its period. A real interface has many local structures, and this is only one.", "method": "Plane-wave PAW DFT in our DFT code, with waves that fade out about a cutoff of 510 eV and end at 561, the one k-point (¼, ¼, ¼) and 0.01 eV of Gaussian smearing. A model of springs sketched routes for this step, with its possible partners and the sides from which they meet. A learned potential followed those, and proposed 2 routes. The meta-GGA r²SCAN took a single point at each one's top, and relaxed the ends of each, with all atoms free in a fixed lattice. It ran a climbing-image nudged elastic band of five inner images on 1 of them. The screened hybrid HSE06 then relaxed that route's ends and band again. The values in the double range-separated hybrid HISS and the long-range corrected hybrid LC-ωPBE are single points on HSE06's structures. The values in r²SCAN+rVV10 and the GGA RPBE are single points on r²SCAN's structures. The periodic images of each stage's fitted dipole are removed by this study's own model of layered dielectrics. Every functional's start, top and end were solved with a search for lower electronic states. This is one step at one site of one model, and another mechanism can be lower. The energies have no vibrations, tunnelling or temperature.", "known_errors": "Against 10 measured activation energies of H₂'s reaction with dangling bonds and of the H's loss, with zero-point terms, HSE06 was 0.35 eV off on average (16% of their size). That missed our marks, but beat predicting no change between like cases. The others' mean misses were: HISS 0.36 eV (17%), r²SCAN 0.39 eV (18%). At the Si and Ge of a channel, its barriers counted from H₂ in the gas were on average 0.33 eV too low (21%), and its energies to free an H atom 0.48 eV too high (18%). Some of the measured barriers count from H₂ dissolved in the oxide, which could move that first error by 0.1 eV (6%) either way. Those are all in Si, SiGe, SiC or SiO₂, and no other material's, passivant's or step's energy was checked. In 162 cases drawn at random, a wider search from another seed found a top over 0.1 eV lower in r²SCAN for 11, by up to 1.05 eV (65% of its barrier). In 124 cases, VASP's r²SCAN barrier on the same structures differed by 0.01 eV on average (0.9%). A site alone was relaxed once from the clean stack's structure, with no search for lower forms. ", "notes": ["In r²SCAN the end lies under 0.03 eV below the top, and so is hardly a minimum."], "conventions": "The reaction energy is the end's less the start's. Each is this route's own local minimum, with the reactants or the products side by side, and their lowest form can lie well under it. Atoms keep their numbers in the clean stack, but for added ones and the site's own H, which follow those, and z runs across the layers. Each near atom is given in one periodic image, so a bond may cross the cell's edge. An IAO charge is an atom's charge in our DFT code's intrinsic atomic orbitals.", "bonds_in_HSE06": {"broken": ["H194–H195"], "formed": ["Ge93–H194"]}, "barrier_eV": {"HSE06": 1.47, "HISS": 1.4, "LC-ωPBE": 1.29, "r²SCAN": 1.47, "r²SCAN+rVV10": 1.46, "RPBE": 1.72}, "reverse_barrier_eV": {"HSE06": 0.04, "HISS": 0.07, "LC-ωPBE": 0.1, "r²SCAN": 0.01, "r²SCAN+rVV10": 0.01, "RPBE": 0.02}, "reaction_energy_eV": {"HSE06": 1.43, "HISS": 1.33, "LC-ωPBE": 1.18, "r²SCAN": 1.47, "r²SCAN+rVV10": 1.45, "RPBE": 1.7}, "eV over the neutral dangling bond alone and H₂ in the gas": {"start": {"HSE06": 0.15, "HISS": 0.11, "LC-ωPBE": 0.13, "r²SCAN": 0.08, "r²SCAN+rVV10": -0.01, "RPBE": 0.36}, "top": {"HSE06": 1.62, "HISS": 1.51, "LC-ωPBE": 1.42, "r²SCAN": 1.56, "r²SCAN+rVV10": 1.45, "RPBE": 2.07}, "end": {"HSE06": 1.58, "HISS": 1.44, "LC-ωPBE": 1.31, "r²SCAN": 1.55, "r²SCAN+rVV10": 1.44, "RPBE": 2.05}}, "eV over the neutral passivated site alone and a free H atom": {"start": {"HSE06": -1.35, "HISS": -1.26, "LC-ωPBE": -1.1, "r²SCAN": -1.54, "r²SCAN+rVV10": -1.61, "RPBE": -1.49}, "top": {"HSE06": 0.12, "HISS": 0.14, "LC-ωPBE": 0.18, "r²SCAN": -0.07, "r²SCAN+rVV10": -0.15, "RPBE": 0.22}, "end": {"HSE06": 0.08, "HISS": 0.07, "LC-ωPBE": 0.08, "r²SCAN": -0.07, "r²SCAN+rVV10": -0.15, "RPBE": 0.2}}, "reaction_energy_between_the_separated_parts_eV": {"HSE06": 1.5, "HISS": 1.37, "LC-ωPBE": 1.23, "r²SCAN": 1.62, "r²SCAN+rVV10": 1.59, "RPBE": 1.85}, "agreement_of_the_functionals": {"spread_of_the_barrier": "0.43 eV, or 29% of HSE06's barrier", "all_give_the_reaction_energy_one_sign": true}, "paths": {"HSE06": {"distance_along_it_angstrom": [0.0, 0.77, 1.43, 2.17, 3.2, 3.83, 4.49], "uncorrected_energy_eV": [0.0, 0.02, 0.0, 0.03, 0.33, 1.47, 1.43], "lengths_angstrom": {"Ge93–H194": [3.27, 2.98, 2.92, 2.59, 2.06, 1.55, 1.53], "H194–H195": [0.74, 0.74, 0.74, 0.74, 0.76, 1.59, 2.35]}}, "r²SCAN": {"distance_along_it_angstrom": [0.0, 0.81, 1.52, 2.67, 3.31, 4.05, 4.47], "uncorrected_energy_eV": [0.0, 0.02, 0.0, 0.11, 0.38, 1.47, 1.47], "lengths_angstrom": {"Ge93–H194": [3.27, 2.95, 2.93, 2.38, 2.0, 1.54, 1.53], "H194–H195": [0.74, 0.74, 0.74, 0.75, 0.77, 1.78, 2.25]}}}, "hydrogen's_vibrations_in_r²SCAN": {"moving_atoms_with_all_others_held": ["H194", "H195"], "harmonic_modes_per_cm": {"start": [213, 221, 264, 340, 396, 4392], "top": ["361i", 240, 320, 425, 576, 1986], "end": [186, 250, 321, 524, 554, 2091], "H₂ in the gas": [4437]}, "zero_point_energy_to_add_eV": {"barrier": {"H": -0.141, "D": -0.1}, "top_over_H₂_in_the_gas": {"H": -0.06, "D": -0.04}, "reverse_barrier": {"H": -0.024, "D": -0.017}, "reaction_energy": {"H": -0.118, "D": -0.083}}}, "rates": {"about": "Estimates as (kT/h) exp(−barrier/kT), with any zero-point term above, and with no entropy or tunnelling. They are for atoms that already lie as at that end, so the supply of a reactant isn't in them. A barrier under 0.15 eV has none, nor has a path with no top between its ends, or an end that is held or that lies over a dip. The isotope ratio is from the harmonic partition functions of the modes above. An error of 0.1 eV is a factor of 18 at 125 °C, and of 6 at 400 °C.", "forward at 125 °C": {"log10_per_second": {"HSE06": -3.9, "HISS": -3.0, "LC-ωPBE": -1.6, "r²SCAN": -3.9, "r²SCAN+rVV10": -3.8, "RPBE": -7.1}, "spread_in_decades": 5.5, "rate_over_that_with_D_for_every_moving_H": 4.7}, "forward at 400 °C": {"log10_per_second": {"HSE06": 3.2, "HISS": 3.7, "LC-ωPBE": 4.5, "r²SCAN": 3.2, "r²SCAN+rVV10": 3.3, "RPBE": 1.3}, "spread_in_decades": 3.2, "rate_over_that_with_D_for_every_moving_H": 2.8}}, "electrons_in_HSE06": {"gap of Ge, eV": 0.67, "start": {"iao_charges": {"H194": 0.02, "H195": -0.02, "Ge93": 0.01}, "hirshfeld_spins": {"Ge93": 0.5}, "localised orbitals over the valence edge of Ge": [{"eV": -0.58, "spin": "up", "filling": 1.0, "largest_shares": {"Ge93": 0.28, "Ge79": 0.05, "Ge87": 0.04}}, {"eV": 0.54, "spin": "down", "filling": 0.0, "largest_shares": {"Ge93": 0.32, "Ge82": 0.05, "Ge87": 0.05}}]}, "top": {"iao_charges": {"H194": 0.0, "H195": 0.01, "Ge93": 0.03}, "hirshfeld_spins": {"H195": 0.68}}, "end": {"iao_charges": {"H194": 0.0, "H195": 0.01, "Ge93": 0.02}, "hirshfeld_spins": {"H195": 0.78}}}, "ends_in_HSE06": {"start": [{"atom": "H194", "bonds_angstrom": {"H195": 0.744}}, {"atom": "H195", "bonds_angstrom": {"H194": 0.744}}, {"atom": "Ge93", "bonds_angstrom": {"Ge87": 2.415, "Ge97": 2.455, "Ge82": 2.462}, "bond_angles_degrees": [107.8, 108.3, 111.1]}], "end": [{"atom": "H194", "bonds_angstrom": {"Ge93": 1.527}}, {"atom": "H195", "bonds_angstrom": {}}, {"atom": "Ge93", "bonds_angstrom": {"H194": 1.527, "Ge87": 2.405, "Ge97": 2.44, "Ge82": 2.457}, "bond_angles_degrees": [106.9, 107.8, 108.4, 109.3, 111.6, 112.7]}]}, "near_atoms_in_HSE06_angstrom": {"start": {"H195": [0.13, -0.26, -0.01], "H194": [-0.23, -0.26, 0.64], "O182": [0.93, 2.23, -1.0], "O133": [0.55, 2.04, 1.87], "Ge93": [-1.38, -0.07, -2.42], "O139": [-1.88, 0.82, 2.08], "O150": [1.0, -2.48, -1.15], "O146": [2.32, -1.5, 1.2], "O183": [-1.93, -2.55, 0.28], "Ge127": [0.76, 3.09, 0.5], "Ge97": [-2.71, -1.51, -0.93], "Ge122": [1.78, -2.92, 0.34], "O134": [-3.47, -0.19, -0.03], "O192": [3.34, 0.2, -0.96], "Ge112": [-0.91, 2.05, 2.83], "Ge131": [3.65, -0.53, 0.59], "Ge118": [-3.49, 0.32, 1.62], "Ge96": [1.73, -2.33, -2.77], "O185": [0.52, -3.84, 1.1], "O164": [-0.74, 3.99, 0.25], "Ge94": [1.46, 2.95, -2.54], "Ge87": [-0.13, -1.39, -4.01], "Ge82": [-2.92, 1.37, -3.68]}, "top, those over 0.1 Å from the start": {"H195": [0.0, 0.0, 0.0], "H194": [-0.54, 0.56, -1.39], "Ge93": [-1.44, -0.15, -2.43]}, "end, those over 0.1 Å from the start": {"H195": [-0.1, -0.39, 0.45], "H194": [-0.54, 0.75, -1.56]}}, "other_routes_in_r²SCAN": ["Its end relaxed to quite another structure."], "run_times": ["r²SCAN relaxation in our DFT code (193 atoms): 119 s on 16 vCPUs (AMD EPYC).", "r²SCAN single point with a search for lower states in our DFT code, 5 runs (192 to 194 atoms): 159 to 452 s each on 16 vCPUs (AMD EPYC, Intel Xeon).", "sketches of the reaction's routes from a model of springs: 4 s on 2 vCPUs (AMD EPYC).", "searches for saddles and their ends with a learned potential, and not DFT (194 atoms): 16 s on one shared H100.", "r²SCAN single point in our DFT code, 2 runs (194 atoms): 88 to 333 s each on 16 vCPUs (AMD EPYC, Intel Xeon).", "r²SCAN relaxation of a reaction's end in our DFT code, 5 runs (192 to 194 atoms): 193 to 622 s each on 16 vCPUs (AMD EPYC, Intel Xeon).", "r²SCAN elastic band in our DFT code (194 atoms): 1,853 s on 32 vCPUs (Intel Xeon).", "HSE06 relaxation in our DFT code (193 atoms): 317 s on 32 vCPUs (AMD EPYC).", "HSE06 single point with a search for lower states in our DFT code, 5 runs (192 to 194 atoms): 40 to 48 s each on one H200.", "HSE06 relaxation of a reaction's end in our DFT code, 3 runs (192 to 194 atoms): 21 to 31 s each on one H200.", "HSE06 elastic band in our DFT code (194 atoms): 210 s on one H200.", "HISS single point with a search for lower states in our DFT code, 5 runs (192 to 194 atoms): 54 to 95 s each on one H200.", "RPBE single point with a search for lower states in our DFT code, 5 runs (192 to 194 atoms): 150 to 261 s each on 16 vCPUs (AMD EPYC, Intel Xeon).", "r²SCAN+rVV10 single point with a search for lower states in our DFT code, 5 runs (192 to 194 atoms): 256 to 470 s each on 16 vCPUs (AMD EPYC, Intel Xeon).", "LC-ωPBE single point with a search for lower states in our DFT code, 5 runs (192 to 194 atoms): 82 to 115 s each on one H200.", "r²SCAN displacements of hydrogen in our DFT code, 3 runs (194 atoms): 681 to 1,197 s each on 16 vCPUs (AMD EPYC, Intel Xeon)."]}